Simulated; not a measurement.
{"formula": "CrB", "space_group": "Cmcm", "property": "shifts of the vibrations at Γ with pressure", "method": {"name": "harmonic modes at Γ, from force constants by displacements in r²SCAN, in cells with 2% less and more volume, with the shape and atoms relaxed, in the same magnetic order", "program": "The DFT code, with our own scripts for the modes and their slopes", "known_error": "In our only test on a metal, Sb, the slope was nearly twice the measured one, while in 14 insulators without moments, half of 62 measured slopes, all under 10 cm⁻¹ per GPa, were met within 0.4."}, "notes": ["A Grüneisen parameter is −d ln ν/d ln V, and a slope is that times the frequency over the bulk modulus, both at zero pressure and 0 K.", "In our tests on 20 non-magnetic metals in r²SCAN, 1.5 times the k-points along each axis changed the highest line's Grüneisen parameter by 3% or less in 18, and by 10 and 14% in the other two.", "The magnetic order lowers the symmetry, and so splits some lines. Their means are given.", "In our tests, two codes' Grüneisen parameters differed by up to 0.15 for lines above 170 cm⁻¹, and mostly by up to 0.4 for those from 90 to 150, and none under 90 was compared.", "The k-points can move a metal's low modes far: in our tests a denser mesh raised one by half in one metal, and made a large imaginary one real in another.", "The remaining notes are on the crystal's structure and ground state.", "A real form can lie above another if it is made at high pressure or temperature. DFT can also misrank two forms, as r²SCAN puts rutile above anatase, and hcp Co above bcc.", "r²SCAN puts the magnetic metals Cr, Fe and Co too low in energy beside many of their compounds, so one that has been made can seem unstable, most of all where that element is among its competing phases."], "caution": "Some of these results are doubtful; see the notes after them.", "values": {"highest_mode_slope_cm-1_per_GPa": 4.0, "highest_mode_gruneisen_parameter": 1.37, "least_gruneisen_parameter_of_modes_from_50_cm-1": null, "modes": [{"frequency_cm-1": 296, "symmetry": "B3g", "allowed_in": "Raman", "gruneisen_parameter": 1.43, "slope_cm-1_per_GPa": 1.5, "kinetic_energy_and_motion": "Cr 99%"}, {"frequency_cm-1": 311, "symmetry": "B1g", "allowed_in": "Raman", "gruneisen_parameter": 1.13, "slope_cm-1_per_GPa": 1.2, "kinetic_energy_and_motion": "Cr 99%"}, {"frequency_cm-1": 369, "symmetry": "Ag", "allowed_in": "Raman", "gruneisen_parameter": 1.42, "slope_cm-1_per_GPa": 1.9, "kinetic_energy_and_motion": "Cr 98%"}, {"frequency_cm-1": 487, "symmetry": "B2u", "allowed_in": "infrared", "gruneisen_parameter": null, "slope_cm-1_per_GPa": null, "kinetic_energy_and_motion": "B 83%, Cr 17%"}, {"frequency_cm-1": 561, "symmetry": "B1u", "allowed_in": "infrared", "gruneisen_parameter": 1.52, "slope_cm-1_per_GPa": 3.0, "kinetic_energy_and_motion": "B 83%, Cr 17%"}, {"frequency_cm-1": 591, "symmetry": "B1g", "allowed_in": "Raman", "gruneisen_parameter": 1.26, "slope_cm-1_per_GPa": 2.6, "kinetic_energy_and_motion": "B 99%"}, {"frequency_cm-1": 634, "symmetry": "B3u", "allowed_in": "infrared", "gruneisen_parameter": 1.47, "slope_cm-1_per_GPa": 3.3, "kinetic_energy_and_motion": "B 83%, Cr 17%"}, {"frequency_cm-1": 705, "symmetry": "Ag", "allowed_in": "Raman", "gruneisen_parameter": 1.47, "slope_cm-1_per_GPa": 3.7, "kinetic_energy_and_motion": "B 98%; stretches B–B"}, {"frequency_cm-1": 828, "symmetry": "B3g", "allowed_in": "Raman", "gruneisen_parameter": 1.37, "slope_cm-1_per_GPa": 4.0, "kinetic_energy_and_motion": "B 99%; stretches B–B"}], "bulk_modulus_GPa": 282, "percent_change_of_axes_for_1_percent_of_volume": {"a": 0.35, "b": 0.32, "c": 0.33}}, "measured": ["Measured: bulk modulus 269 GPa (powder, X-ray diffraction under hydrostatic compression)."], "structure": {"cell": {"a": 2.905, "b": 7.815, "c": 2.912}, "sites": [["Cr", "4c", 0, 0.1453, 0.25], ["B", "4c", 0, 0.4351, 0.25]], "relaxed_in": "r²SCAN", "starting_structure": "a measured one from the Crystallography Open Database"}, "ground_state": {"method": "r²SCAN", "program": "dft", "energy_above_hull_meV_per_atom": 7, "magnetic_order": "antiferromagnetic"}, "notes_on_the_results": {"notes": ["The line at 487 cm⁻¹ moves too unevenly on the two sides to have a single slope. Squeezing and stretching give Grüneisen parameters of −9.00 and −0.21. Any other figure for such a line is the mean of the two sides', and counts as no value.", "If it's really a metal, free electrons largely hide the infrared lines.", "Its harmonic spectrum, by frozen waves, isn't settled, since shifts of the atoms by about 0.003 Å changed the energy or the moments by more than harmonic forces allow. So its stability isn't known, and the same may have spoilt the numbers here.", "The remaining notes are on the crystal's structure and ground state.", "The crystal lies 7 meV per atom above another structure of this formula, one from the Materials Project in space group I4_1/amd.", "DFT often gives a metal weak moments that the real one lacks, so this one's may not be real."]}, "run_times": {"this_property": ["r²SCAN relaxation in a fixed cell, 7 runs (8 atoms, 1,470 k-points, spin-polarised): from 17 s (2 steps) to 22 s (3 steps) on 16 vCPUs (AMD EPYC), summing to 2.3 min.", "r²SCAN finite-difference Γ-point phonons with their ground state, 3 runs (8 atoms, 1,470 k-points, spin-polarised): 20 to 25 min each on 16 vCPUs (AMD EPYC), summing to 67 min.", "Together these used 18 vCPU-hours."]}}